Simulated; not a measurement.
{"material": "PdCoO₂ on AlGaN₂(000-1)", "family": "contacts to nitride semiconductors", "design": {"semiconductor": "AlGaN2", "face": "(000-1)", "contact": "PdCoO2"}, "name": "PdCoO₂ on AlGaN₂(000-1)", "semiconductor": "AlGaN2", "semiconductor_face": "(000-1)", "contact": "PdCoO2", "contact_structure": "delafossite", "contact_space_group": "R-3m", "spin": "none, so any magnetic order is left out", "terminating_element": null, "segregated_element": null, "method": "Periodic cells of alternating semiconductor and contact, each with two interfaces and its own orientation of the contact, which takes the strain. The learned potential PET-MAD chose each cell's endings and arrangement. Our DFT code then relaxed all but the semiconductor's middle in r²SCAN (PAW, 480 eV). A barrier joins r²SCAN's Fermi level to the bulk's HSE06 band edges through the electrostatic potential in that middle, with spin–orbit coupling in the valence edge. It is the named face's, and the interface energy is the mean of that face's and the opposite one's. The interface energy is against the bulk semiconductor and the strained contact, whose strain energy is the learned potential's, at the chemical potentials given, which are in the middle of any range that is left free, and against the pure element for any added atoms. That with no reservoir has each cell at the potentials that favour it least, of those that the two crystals allow with the difference between the two mixed elements held as given. A relaxation has settled once its forces are under 0.12 eV/Å and the next step promises under 0.03 eV, or once they are under 0.35 eV/Å and two steps have gained under 0.03 eV.", "check_against_measurements": {"summary": "This method failed its comparison with measurements on such contacts. Against published electron barriers of 13 contacts on GaN and AlN, it was 1.16 eV off (root mean square), though studies of n-type and p-type layers differ by more than that among themselves. Within one study, the difference between two contacts was 1.00 eV off, which is worse than the 0.42 eV of predicting none. AlGaN₂, BN, most compounds and interface energies are unchecked. That comparison came before the search was made to favour stoichiometric faces, and a rerun of most of its cases was still worse than predicting none. The calculated gaps of GaN and AlN are 3.15 and 5.61 eV, against a measured 3.43 (Liu et al., MRS Proceedings) and 6.02 (Physical Review B 82, 075208, 2010). So these values are this method's, and aren't known to be a real contact's.", "properties": {}}, "notes": ["across this face the ordered alloy is a stack of pure planes, and each face is tried with only three of its four endings, so which parent compound's layer the contact meets, and a surplus of up to a plane, needn't be a preference", "on this polar face the barrier is rough, as the potential's slope in the semiconductor's middle is followed in a straight line to the face", "every interface is clean and at 0 K; the search lets the outer 3 to 4 Å of each crystal mix, which for a reactive metal can take up most or all of the contact, as that may be only 11 Å thick", "the search is short and can miss the lowest arrangement, and the barriers have no image lowering or band bending", "the k-mesh is shifted to leave out the zone's centre, so states at a band's very edge aren't sampled; a negative barrier means that the Fermi level lies in the band, and its size is rough", "VASP supplied the band edges' small steps from the k-mesh to the true extrema, and the spin–orbit shift", "the two mixed elements' chemical potentials differ as the energies of formation of AlN and GaN do, or as nearly as the contact allows", "in choosing the cells, any more or less N than a stoichiometric face has was priced at whichever end of the semiconductor's range of chemical potentials favours it least", "AlGaN₂ is an ordered crystal, which stands for the alloy with equal parts", "the search could add or remove outer atoms, so the element that meets the contact needn't be the one that usually ends this face"], "caution": "Some of these results are doubtful; see the notes after them.", "electron_barrier_eV": 2.45, "hole_barrier_eV": 1.74, "hse06_band_gap_eV": 4.18, "interface_energy_J_per_m2": -2.75, "interface_energy_with_no_reservoir_J_per_m2": -0.07, "values_are": "means over the cells", "cells_without_a_result": 0, "barrier_standard_error_eV": 1.05, "barrier_standard_error_is": "from these cells' scatter", "chemical_potentials_against_the_elements_eV": {"Al": -2.6, "Ga": -0.65, "N": -0.65, "Pd": -1.44, "Co": -1.44, "O": -0.72}, "cells": [{"contact_face": "(0001)", "contact_strains_percent": [-3.6, -3.6], "area_angstrom2": 25.7, "formula": "Al15Co12Ga12N24O26Pd8", "electron_barrier_eV": 4.54, "hole_barrier_eV": -0.36, "interface_energy_J_per_m2": -3.13, "rough_electron_barrier_at_the_opposite_face_eV": 0.28, "k_mesh": [6, 6, 1], "largest_force_eV_per_angstrom": 0.165, "relaxation_settled": true, "thickest_mixed_layer_angstrom": 2.0, "contact_atoms": 46, "contact_atoms_over_3.6_angstrom_from_the_semiconductors": 25, "structure_from_the_learned_potential": {"lattice_angstrom": [[4.718, 2.724, 0.0], [-4.718, 2.724, 0.0], [0.615, 3.0, 38.341]], "species": ["O", "O", "O", "O", "Co", "Co", "Co", "Co", "O", "O", "O", "O", "Al", "Al", "Al", "O", "N", "N", "Ga", "Ga", "Ga", "N", "N", "N", "Al", "Al", "Al", "N", "N", "N", "Ga", "Ga", "Ga", "N", "N", "N", "Al", "Al", "Al", "N", "N", "N", "Ga", "Ga", "Ga", "N", "N", "N", "Al", "Al", "Al", "N", "N", "N", "Ga", "Ga", "Ga", "N", "N", "N", "O", "O", "O", "Al", "Al", "Al", "O", "O", "N", "Co", "Co", "Co", "Co", "O", "O", "O", "O", "Pd", "Pd", "Pd", "Pd", "O", "O", "O", "O", "Co", "Co", "Co", "Co", "O", "O", "O", "O", "Pd", "Pd", "Pd", "Pd"], "cartesian_positions_angstrom": [[-1.418, 1.949, -14.275], [0.927, 0.567, -14.276], [3.311, 1.939, -14.271], [0.955, 3.291, -14.267], [-2.226, 3.314, -13.318], [0.164, 4.638, -13.295], [2.536, 3.31, -13.29], [0.152, 1.934, -13.288], [1.715, 2.043, -12.211], [-0.547, 0.519, -12.21], [-0.737, 3.235, -12.17], [-2.955, 1.945, -12.122], [-1.779, 2.598, -10.749], [-0.034, 0.044, -10.511], [1.588, 2.673, -10.497], [0.09, 3.684, -9.878], [-3.167, 3.608, -9.886], [3.115, 3.62, -9.883], [-3.14, 3.619, -7.935], [-1.578, 0.918, -7.934], [0.005, 3.634, -7.842], [1.576, 2.715, -7.29], [-0.005, 0.006, -7.288], [-1.569, 2.725, -7.286], [-1.573, 2.722, -5.369], [0.0, 0.004, -5.372], [1.578, 2.72, -5.373], [-3.145, 3.63, -4.822], [-1.573, 0.907, -4.822], [0.002, 3.631, -4.829], [-3.145, 3.632, -2.846], [-1.573, 0.908, -2.846], [0.0, 3.632, -2.846], [-1.573, 2.724, -2.178], [0.0, 0.0, -2.178], [1.573, 2.724, -2.178], [-1.573, 2.724, -0.286], [0.0, 0.0, -0.286], [1.573, 2.724, -0.286], [-3.145, 3.632, 0.286], [-1.573, 0.908, 0.286], [0.0, 3.632, 0.286], [-3.145, 3.632, 2.252], [-1.573, 0.908, 2.252], [0.0, 3.632, 2.252], [-1.573, 2.724, 2.919], [0.0, 0.0, 2.919], [1.573, 2.724, 2.919], [-1.576, 2.722, 4.828], [0.001, 0.004, 4.82], [1.575, 2.722, 4.827], [-3.149, 3.63, 5.389], [-1.571, 0.905, 5.387], [-0.001, 3.635, 5.366], [0.002, 3.645, 7.332], [1.562, 0.903, 7.377], [-1.564, 0.899, 7.371], [1.55, 2.737, 7.984], [-1.55, 2.733, 7.974], [-0.003, 5.424, 8.035], [-0.003, 3.608, 10.302], [-1.597, 0.918, 9.994], [1.6, 0.913, 9.974], [1.598, 2.706, 9.911], [-1.593, 2.709, 9.893], [0.002, 5.5, 10.027], [-2.44, 4.981, 12.009], [2.409, 5.001, 12.014], [0.007, 6.191, 11.992], [1.54, 6.314, 12.994], [-0.792, 4.927, 13.05], [1.524, 3.609, 13.071], [-0.738, 2.193, 13.034], [-1.587, 6.306, 14.024], [0.762, 4.953, 14.044], [-1.568, 3.552, 14.044], [-3.927, 4.958, 14.045], [-1.576, 3.569, 16.036], [-3.935, 4.942, 16.047], [0.773, 4.943, 16.046], [-1.58, 6.3, 16.029], [-1.584, 3.576, 18.046], [-3.943, 4.936, 18.046], [0.776, 4.937, 18.046], [-1.584, 6.299, 18.037], [-0.012, 3.575, 19.044], [-2.37, 4.938, 19.043], [2.348, 4.938, 19.043], [-0.012, 6.299, 19.044], [1.564, 3.577, 20.042], [-0.797, 4.939, 20.043], [-0.797, 2.214, 20.043], [-3.156, 3.577, 20.045], [-3.152, 3.571, 22.043], [-0.795, 2.213, 22.039], [-0.797, 4.941, 22.038], [1.557, 3.572, 22.037]]}, "structure_relaxed_in_r2scan": {"lattice_angstrom": [[4.718, 2.724, 0.0], [-4.718, 2.724, 0.0], [0.653, 3.006, 38.438]], "species": ["O", "O", "O", "O", "Co", "Co", "Co", "Co", "O", "O", "O", "O", "Al", "Al", "Al", "O", "N", "N", "Ga", "Ga", "Ga", "N", "N", "N", "Al", "Al", "Al", "N", "N", "N", "Ga", "Ga", "Ga", "N", "N", "N", "Al", "Al", "Al", "N", "N", "N", "Ga", "Ga", "Ga", "N", "N", "N", "Al", "Al", "Al", "N", "N", "N", "Ga", "Ga", "Ga", "N", "N", "N", "O", "O", "O", "Al", "Al", "Al", "O", "O", "N", "Co", "Co", "Co", "Co", "O", "O", "O", "O", "Pd", "Pd", "Pd", "Pd", "O", "O", "O", "O", "Co", "Co", "Co", "Co", "O", "O", "O", "O", "Pd", "Pd", "Pd", "Pd"], "cartesian_positions_angstrom": [[-1.462, 1.936, -14.291], [0.889, 0.566, -14.299], [3.26, 1.928, -14.29], [0.905, 3.286, -14.29], [-2.274, 3.298, -13.322], [0.123, 4.629, -13.317], [2.486, 3.304, -13.306], [0.109, 1.929, -13.305], [1.675, 2.032, -12.219], [-0.586, 0.506, -12.221], [-0.787, 3.22, -12.152], [-3.019, 1.914, -12.045], [-1.809, 2.578, -10.754], [-0.006, 0.03, -10.549], [1.597, 2.693, -10.523], [0.127, 3.699, -9.853], [-3.162, 3.626, -9.881], [3.14, 3.61, -9.879], [-3.132, 3.626, -7.944], [-1.565, 0.916, -7.942], [0.018, 3.64, -7.862], [1.585, 2.721, -7.284], [0.007, 0.007, -7.282], [-1.556, 2.73, -7.289], [-1.567, 2.725, -5.374], [0.006, 0.005, -5.372], [1.582, 2.723, -5.373], [-3.139, 3.633, -4.824], [-1.567, 0.911, -4.825], [0.007, 3.634, -4.828], [-3.145, 3.632, -2.846], [-1.573, 0.908, -2.846], [0.0, 3.632, -2.846], [-1.573, 2.724, -2.178], [0.0, 0.0, -2.178], [1.573, 2.724, -2.178], [-1.573, 2.724, -0.286], [0.0, 0.0, -0.286], [1.573, 2.724, -0.286], [-3.145, 3.632, 0.286], [-1.573, 0.908, 0.286], [0.0, 3.632, 0.286], [-3.145, 3.632, 2.252], [-1.573, 0.908, 2.252], [0.0, 3.632, 2.252], [-1.573, 2.724, 2.919], [0.0, 0.0, 2.919], [1.573, 2.724, 2.919], [-1.569, 2.722, 4.836], [0.006, 0.002, 4.824], [1.581, 2.722, 4.829], [-3.144, 3.631, 5.376], [-1.564, 0.902, 5.374], [0.01, 3.636, 5.357], [0.025, 3.647, 7.328], [1.57, 0.906, 7.37], [-1.553, 0.89, 7.365], [1.568, 2.732, 7.994], [-1.536, 2.73, 7.937], [0.011, 5.427, 8.035], [0.007, 3.599, 10.298], [-1.581, 0.934, 10.014], [1.635, 0.9, 9.99], [1.62, 2.703, 9.932], [-1.56, 2.712, 9.824], [0.02, 5.499, 10.019], [-2.476, 4.992, 12.025], [2.357, 4.977, 12.09], [0.018, 6.161, 12.005], [1.51, 6.319, 13.02], [-0.828, 4.971, 13.058], [1.512, 3.607, 13.099], [-0.799, 2.172, 13.105], [-1.625, 6.287, 14.092], [0.731, 4.953, 14.069], [-1.578, 3.562, 14.07], [-3.963, 4.959, 14.077], [-1.59, 3.564, 16.062], [-3.956, 4.94, 16.074], [0.752, 4.945, 16.068], [-1.605, 6.297, 16.085], [-1.595, 3.574, 18.086], [-3.952, 4.935, 18.086], [0.766, 4.936, 18.084], [-1.594, 6.298, 18.09], [-0.021, 3.574, 19.088], [-2.38, 4.934, 19.091], [2.338, 4.938, 19.09], [-0.02, 6.298, 19.09], [1.552, 3.574, 20.095], [-0.806, 4.935, 20.096], [-0.806, 2.212, 20.095], [-3.166, 3.574, 20.097], [-3.166, 3.573, 22.107], [-0.808, 2.212, 22.11], [-0.807, 4.935, 22.106], [1.552, 3.575, 22.104]]}}, {"contact_face": "(0001)", "contact_strains_percent": [-1.8, -1.8], "area_angstrom2": 60.0, "formula": "Al34Co18Ga29N56O45Pd18", "electron_barrier_eV": 1.29, "hole_barrier_eV": 2.89, "interface_energy_J_per_m2": -2.61, "rough_electron_barrier_at_the_opposite_face_eV": 2.19, "k_mesh": [4, 4, 1], "largest_force_eV_per_angstrom": 0.012, "relaxation_settled": true, "thickest_mixed_layer_angstrom": 0.0, "contact_atoms": 81, "contact_atoms_over_3.6_angstrom_from_the_semiconductors": 45, "structure_from_the_learned_potential": {"lattice_angstrom": [[6.291, 5.448, 0.0], [-7.864, 2.724, 0.0], [1.578, 1.618, 34.741]], "species": ["O", "O", "O", "O", "O", "O", "O", "O", "O", "Co", "Co", "Co", "Co", "Co", "Co", "Co", "Co", "Co", "O", "O", "O", "O", "O", "O", "O", "O", "O", "Al", "Al", "Al", "Al", "Al", "Ga", "Al", "N", "N", "N", "N", "N", "N", "N", "Ga", "Ga", "Ga", "Ga", "Ga", "Ga", "Ga", "N", "N", "N", "N", "N", "N", "N", "Al", "Al", "Al", "Al", "Al", "Al", "Al", "N", "N", "N", "N", "N", "N", "N", "Ga", "Ga", "Ga", "Ga", "Ga", "Ga", "Ga", "N", "N", "N", "N", "N", "N", "N", "Al", "Al", "Al", "Al", "Al", "Al", "Al", "N", "N", "N", "N", "N", "N", "N", "Ga", "Ga", "Ga", "Ga", "Ga", "Ga", "Ga", "N", "N", "N", "N", "N", "N", "N", "Al", "Al", "Al", "Al", "Al", "Al", "Al", "N", "N", "N", "N", "N", "N", "N", "Ga", "Ga", "Ga", "Ga", "Ga", "Ga", "Ga", "N", "N", "N", "N", "N", "N", "N", "Al", "Al", "Al", "Al", "Al", "Al", "Al", "O", "O", "O", "O", "O", "O", "O", "O", "O", "Pd", "Pd", "Pd", "Pd", "Pd", "Pd", "Pd", "Pd", "Pd", "O", "O", "O", "O", "O", "O", "O", "O", "O", "Co", "Co", "Co", "Co", "Co", "Co", "Co", "Co", "Co", "O", "O", "O", "O", "O", "O", "O", "O", "O", "Pd", "Pd", "Pd", "Pd", "Pd", "Pd", "Pd", "Pd", "Pd"], "cartesian_positions_angstrom": [[0.982, 4.733, -14.307], [3.156, 6.497, -14.307], [-5.74, 2.051, -14.307], [-0.527, 0.19, -14.272], [1.574, 2.024, -14.27], [-1.08, 2.919, -14.268], [-1.621, 5.685, -14.269], [-3.645, 3.836, -14.266], [3.647, 3.78, -14.264], [2.564, 5.001, -13.357], [-0.017, 5.993, -13.358], [-4.155, 2.284, -13.354], [-6.804, 3.241, -13.318], [0.484, 3.222, -13.306], [-1.578, 1.383, -13.307], [-2.094, 4.159, -13.286], [-2.662, 6.87, -13.286], [-4.72, 5.008, -13.282], [1.565, 6.234, -12.43], [-0.515, 4.542, -12.294], [-0.014, 1.687, -12.256], [-5.15, 3.426, -12.258], [-1.094, 7.294, -12.251], [4.051, 5.324, -12.252], [1.995, 3.43, -12.243], [-3.154, 5.361, -12.242], [-2.504, 2.6, -12.235], [-7.822, 2.716, -10.571], [-1.635, 2.684, -10.53], [3.234, 5.44, -10.526], [1.585, 2.766, -10.513], [-4.754, 2.795, -10.513], [-0.025, 5.39, -10.451], [-3.152, 5.44, -10.412], [1.62, 6.382, -9.942], [-6.308, 3.659, -9.91], [-1.535, 0.9, -9.91], [-0.023, 3.546, -9.894], [3.158, 3.647, -9.882], [-3.166, 3.637, -9.882], [-1.606, 6.364, -9.872], [-1.56, 0.906, -7.953], [1.584, 6.361, -7.958], [-6.3, 3.636, -7.95], [-0.005, 3.61, -7.934], [-3.152, 3.629, -7.924], [3.146, 3.64, -7.924], [-1.573, 6.358, -7.918], [0.01, 5.44, -7.296], [3.151, 5.457, -7.28], [-4.73, 2.722, -7.281], [1.576, 2.723, -7.273], [-1.58, 2.718, -7.271], [0.002, 0.002, -7.269], [-3.147, 5.446, -7.266], [-4.722, 2.722, -5.385], [-3.145, 5.447, -5.375], [-1.573, 2.721, -5.379], [0.006, 5.445, -5.391], [0.002, 0.001, -5.378], [1.574, 2.723, -5.38], [3.148, 5.452, -5.384], [-6.29, 3.632, -4.805], [3.145, 3.634, -4.807], [-3.148, 3.629, -4.807], [-1.569, 6.353, -4.81], [-1.572, 0.906, -4.804], [-0.0, 3.631, -4.81], [1.572, 6.354, -4.81], [-6.291, 3.632, -2.846], [3.145, 3.632, -2.846], [-3.145, 3.632, -2.846], [-1.573, 6.356, -2.846], [-1.573, 0.908, -2.846], [0.0, 3.632, -2.846], [1.573, 6.356, -2.846], [-4.718, 2.724, -2.178], [-3.145, 5.448, -2.178], [-1.573, 2.724, -2.178], [0.0, 5.448, -2.178], [0.0, 0.0, -2.178], [1.573, 2.724, -2.178], [3.145, 5.448, -2.178], [-4.718, 2.724, -0.286], [-3.145, 5.448, -0.286], [-1.573, 2.724, -0.286], [0.0, 5.448, -0.286], [0.0, 0.0, -0.286], [1.573, 2.724, -0.286], [3.145, 5.448, -0.286], [-6.291, 3.632, 0.286], [3.145, 3.632, 0.286], [-3.145, 3.632, 0.286], [-1.573, 6.356, 0.286], [-1.573, 0.908, 0.286], [0.0, 3.632, 0.286], [1.573, 6.356, 0.286], [-6.291, 3.632, 2.252], [3.145, 3.632, 2.252], [-3.145, 3.632, 2.252], [-1.573, 6.356, 2.252], [-1.573, 0.908, 2.252], [0.0, 3.632, 2.252], [1.573, 6.356, 2.252], [-4.718, 2.724, 2.919], [-3.145, 5.448, 2.919], [-1.573, 2.724, 2.919], [0.0, 5.448, 2.919], [0.0, 0.0, 2.919], [1.573, 2.724, 2.919], [3.145, 5.448, 2.919], [-4.728, 2.729, 4.803], [-3.144, 5.456, 4.809], [-1.572, 2.724, 4.804], [0.01, 5.455, 4.803], [0.002, -0.011, 4.803], [1.581, 2.721, 4.809], [3.14, 5.444, 4.809], [-6.306, 3.629, 5.408], [3.146, 3.632, 5.428], [-3.156, 3.637, 5.365], [-1.562, 6.344, 5.409], [-1.572, 0.896, 5.366], [0.01, 3.638, 5.366], [1.578, 6.371, 5.408], [-1.575, 0.869, 7.295], [-3.178, 3.655, 7.295], [0.036, 3.651, 7.295], [1.592, 6.414, 7.368], [-6.349, 3.621, 7.368], [-1.533, 6.313, 7.369], [3.146, 3.633, 7.401], [-1.573, 2.725, 7.873], [3.148, 5.484, 8.055], [1.541, 2.711, 8.056], [-3.118, 5.429, 8.056], [-4.741, 2.804, 8.059], [0.079, 5.43, 8.06], [-1.63, 8.114, 8.061], [-1.571, 2.726, 9.675], [3.185, 5.561, 9.938], [1.458, 2.701, 9.939], [-3.065, 5.362, 9.938], [0.356, 5.357, 9.942], [-4.814, 3.08, 9.943], [-1.829, 7.912, 9.943], [-0.157, 3.436, 10.362], [-2.894, 3.595, 10.361], [-1.665, 1.147, 10.363], [-6.715, 3.469, 10.387], [1.641, 6.808, 10.386], [-1.215, 6.073, 10.39], [4.484, 4.311, 10.405], [1.891, 4.452, 10.405], [-4.797, 4.861, 10.405], [-4.691, 1.9, 12.492], [-7.16, 3.16, 12.495], [-0.726, 5.839, 12.496], [-2.677, 3.839, 12.511], [-0.054, 3.126, 12.514], [-1.982, 1.21, 12.513], [4.656, 4.043, 12.535], [2.038, 4.735, 12.535], [-5.116, 4.846, 12.534], [-2.624, 3.937, 14.504], [-5.245, 4.844, 14.515], [-4.721, 2.115, 14.493], [-0.002, 3.028, 14.508], [-7.34, 3.028, 14.498], [-0.531, 5.752, 14.498], [-2.097, 1.209, 14.505], [-3.147, 6.66, 14.517], [2.094, 4.842, 14.516], [-1.052, 4.239, 15.476], [-3.673, 5.145, 15.484], [-3.15, 2.421, 15.469], [1.568, 3.33, 15.487], [-5.772, 3.327, 15.475], [1.043, 6.056, 15.475], [-0.526, 1.512, 15.476], [-1.574, 6.962, 15.479], [3.668, 5.146, 15.484], [0.52, 4.543, 16.462], [-2.097, 5.449, 16.462], [-1.576, 2.725, 16.449], [3.143, 3.633, 16.466], [-4.196, 3.629, 16.45], [2.617, 6.36, 16.45], [1.047, 1.815, 16.46], [-0.0, 7.266, 16.457], [5.242, 5.451, 16.462], [-4.18, 3.644, 18.439], [1.051, 1.812, 18.46], [-0.016, 7.278, 18.459], [-1.568, 2.701, 18.439], [5.236, 5.43, 18.463], [-2.085, 5.45, 18.463], [2.596, 6.356, 18.439], [3.147, 3.636, 18.464], [0.514, 4.537, 18.462]]}, "structure_relaxed_in_r2scan": {"lattice_angstrom": [[6.291, 5.448, 0.0], [-7.864, 2.724, 0.0], [1.587, 1.627, 34.774]], "species": ["O", "O", "O", "O", "O", "O", "O", "O", "O", "Co", "Co", "Co", "Co", "Co", "Co", "Co", "Co", "Co", "O", "O", "O", "O", "O", "O", "O", "O", "O", "Al", "Al", "Al", "Al", "Al", "Ga", "Al", "N", "N", "N", "N", "N", "N", "N", "Ga", "Ga", "Ga", "Ga", "Ga", "Ga", "Ga", "N", "N", "N", "N", "N", "N", "N", "Al", "Al", "Al", "Al", "Al", "Al", "Al", "N", "N", "N", "N", "N", "N", "N", "Ga", "Ga", "Ga", "Ga", "Ga", "Ga", "Ga", "N", "N", "N", "N", "N", "N", "N", "Al", "Al", "Al", "Al", "Al", "Al", "Al", "N", "N", "N", "N", "N", "N", "N", "Ga", "Ga", "Ga", "Ga", "Ga", "Ga", "Ga", "N", "N", "N", "N", "N", "N", "N", "Al", "Al", "Al", "Al", "Al", "Al", "Al", "N", "N", "N", "N", "N", "N", "N", "Ga", "Ga", "Ga", "Ga", "Ga", "Ga", "Ga", "N", "N", "N", "N", "N", "N", "N", "Al", "Al", "Al", "Al", "Al", "Al", "Al", "O", "O", "O", "O", "O", "O", "O", "O", "O", "Pd", "Pd", "Pd", "Pd", "Pd", "Pd", "Pd", "Pd", "Pd", "O", "O", "O", "O", "O", "O", "O", "O", "O", "Co", "Co", "Co", "Co", "Co", "Co", "Co", "Co", "Co", "O", "O", "O", "O", "O", "O", "O", "O", "O", "Pd", "Pd", "Pd", "Pd", "Pd", "Pd", "Pd", "Pd", "Pd"], "cartesian_positions_angstrom": [[0.993, 4.722, -14.319], [3.157, 6.503, -14.318], [-5.746, 2.043, -14.318], [-0.532, 0.187, -14.283], [1.576, 2.013, -14.282], [-1.072, 2.918, -14.281], [-1.62, 5.678, -14.276], [-3.644, 3.833, -14.271], [3.651, 3.776, -14.27], [2.57, 5.002, -13.364], [-0.012, 5.983, -13.369], [-4.159, 2.28, -13.361], [-6.806, 3.234, -13.327], [0.491, 3.215, -13.318], [-1.577, 1.385, -13.315], [-2.089, 4.153, -13.294], [-2.658, 6.867, -13.29], [-4.72, 5.004, -13.286], [1.564, 6.226, -12.429], [-0.509, 4.533, -12.299], [-0.016, 1.678, -12.25], [-5.157, 3.417, -12.258], [-1.091, 7.289, -12.249], [4.053, 5.325, -12.249], [1.994, 3.427, -12.242], [-3.152, 5.355, -12.242], [-2.504, 2.594, -12.231], [-7.824, 2.726, -10.582], [-1.635, 2.684, -10.534], [3.23, 5.442, -10.528], [1.582, 2.767, -10.518], [-4.753, 2.793, -10.513], [-0.022, 5.396, -10.462], [-3.152, 5.443, -10.417], [1.62, 6.386, -9.933], [-6.307, 3.662, -9.907], [-1.537, 0.903, -9.905], [-0.024, 3.549, -9.892], [3.157, 3.649, -9.883], [-3.166, 3.641, -9.882], [-1.606, 6.368, -9.874], [-1.56, 0.907, -7.954], [1.584, 6.363, -7.958], [-6.301, 3.639, -7.952], [-0.006, 3.611, -7.936], [-3.153, 3.63, -7.927], [3.146, 3.642, -7.927], [-1.573, 6.361, -7.923], [0.009, 5.442, -7.291], [3.151, 5.458, -7.274], [-4.73, 2.725, -7.275], [1.576, 2.725, -7.269], [-1.581, 2.719, -7.268], [0.002, 0.003, -7.266], [-3.147, 5.449, -7.262], [-4.722, 2.724, -5.385], [-3.146, 5.448, -5.377], [-1.575, 2.722, -5.38], [0.004, 5.446, -5.392], [0.001, 0.002, -5.379], [1.574, 2.724, -5.381], [3.147, 5.452, -5.384], [-6.291, 3.633, -4.8], [3.145, 3.635, -4.802], [-3.148, 3.631, -4.802], [-1.569, 6.355, -4.805], [-1.572, 0.908, -4.8], [-0.001, 3.632, -4.805], [1.572, 6.356, -4.805], [-6.291, 3.632, -2.846], [3.145, 3.632, -2.846], [-3.145, 3.632, -2.846], [-1.573, 6.356, -2.846], [-1.573, 0.908, -2.846], [0.0, 3.632, -2.846], [1.573, 6.356, -2.846], [-4.718, 2.724, -2.178], [-3.145, 5.448, -2.178], [-1.573, 2.724, -2.178], [0.0, 5.448, -2.178], [0.0, 0.0, -2.178], [1.573, 2.724, -2.178], [3.145, 5.448, -2.178], [-4.718, 2.724, -0.286], [-3.145, 5.448, -0.286], [-1.573, 2.724, -0.286], [0.0, 5.448, -0.286], [0.0, 0.0, -0.286], [1.573, 2.724, -0.286], [3.145, 5.448, -0.286], [-6.291, 3.632, 0.286], [3.145, 3.632, 0.286], [-3.145, 3.632, 0.286], [-1.573, 6.356, 0.286], [-1.573, 0.908, 0.286], [0.0, 3.632, 0.286], [1.573, 6.356, 0.286], [-6.291, 3.632, 2.252], [3.145, 3.632, 2.252], [-3.145, 3.632, 2.252], [-1.573, 6.356, 2.252], [-1.573, 0.908, 2.252], [0.0, 3.632, 2.252], [1.573, 6.356, 2.252], [-4.718, 2.724, 2.919], [-3.145, 5.448, 2.919], [-1.573, 2.724, 2.919], [0.0, 5.448, 2.919], [0.0, 0.0, 2.919], [1.573, 2.724, 2.919], [3.145, 5.448, 2.919], [-4.729, 2.729, 4.806], [-3.146, 5.456, 4.813], [-1.573, 2.724, 4.806], [0.01, 5.455, 4.807], [0.0, -0.012, 4.807], [1.58, 2.72, 4.813], [3.138, 5.444, 4.813], [-6.308, 3.628, 5.404], [3.145, 3.632, 5.426], [-3.156, 3.638, 5.361], [-1.562, 6.344, 5.404], [-1.573, 0.897, 5.361], [0.01, 3.638, 5.361], [1.577, 6.372, 5.404], [-1.577, 0.868, 7.298], [-3.18, 3.655, 7.298], [0.036, 3.65, 7.298], [1.591, 6.414, 7.374], [-6.352, 3.619, 7.373], [-1.533, 6.31, 7.374], [3.144, 3.632, 7.411], [-1.574, 2.725, 7.86], [3.147, 5.483, 8.044], [1.54, 2.708, 8.043], [-3.118, 5.428, 8.046], [-4.741, 2.804, 8.048], [0.08, 5.427, 8.047], [-1.632, 8.112, 8.046], [-1.574, 2.724, 9.674], [3.176, 5.563, 9.946], [1.454, 2.693, 9.944], [-3.061, 5.362, 9.947], [0.354, 5.349, 9.951], [-4.815, 3.079, 9.952], [-1.837, 7.915, 9.951], [-0.161, 3.442, 10.332], [-2.902, 3.589, 10.337], [-1.66, 1.141, 10.329], [-6.711, 3.474, 10.348], [1.639, 6.797, 10.351], [-1.226, 6.073, 10.351], [4.472, 4.312, 10.384], [1.892, 4.44, 10.379], [-4.794, 4.866, 10.385], [-4.698, 1.872, 12.466], [-7.164, 3.174, 12.465], [-0.74, 5.854, 12.468], [-2.684, 3.823, 12.488], [-0.065, 3.14, 12.488], [-1.989, 1.21, 12.489], [4.652, 4.057, 12.511], [2.033, 4.711, 12.51], [-5.105, 4.838, 12.508], [-2.617, 3.934, 14.488], [-5.238, 4.844, 14.498], [-4.715, 2.112, 14.48], [0.003, 3.032, 14.493], [-7.337, 3.031, 14.486], [-0.526, 5.755, 14.486], [-2.092, 1.209, 14.496], [-3.14, 6.664, 14.504], [2.1, 4.84, 14.504], [-1.046, 4.241, 15.474], [-3.666, 5.145, 15.478], [-3.144, 2.42, 15.469], [1.574, 3.33, 15.483], [-5.765, 3.327, 15.47], [1.048, 6.055, 15.474], [-0.52, 1.514, 15.476], [-1.568, 6.964, 15.478], [3.674, 5.146, 15.484], [0.523, 4.542, 16.462], [-2.094, 5.449, 16.463], [-1.572, 2.726, 16.452], [3.148, 3.63, 16.466], [-4.192, 3.63, 16.449], [2.62, 6.358, 16.453], [1.053, 1.814, 16.46], [0.004, 7.267, 16.459], [5.247, 5.452, 16.465], [-4.175, 3.647, 18.449], [1.054, 1.816, 18.468], [-0.01, 7.284, 18.47], [-1.563, 2.703, 18.451], [5.241, 5.429, 18.475], [-2.08, 5.452, 18.474], [2.603, 6.357, 18.45], [3.152, 3.636, 18.471], [0.52, 4.542, 18.47]]}}, {"contact_face": "(0001)", "contact_strains_percent": [-1.8, -1.8], "area_angstrom2": 60.0, "formula": "Al35Co18Ga28N55O45Pd18", "electron_barrier_eV": 1.5, "hole_barrier_eV": 2.68, "interface_energy_J_per_m2": -2.52, "rough_electron_barrier_at_the_opposite_face_eV": 0.65, "k_mesh": [4, 4, 1], "largest_force_eV_per_angstrom": 0.067, "relaxation_settled": true, "thickest_mixed_layer_angstrom": 0.4, "contact_atoms": 81, "contact_atoms_over_3.6_angstrom_from_the_semiconductors": 45, "structure_from_the_learned_potential": {"lattice_angstrom": [[6.291, 5.448, 0.0], [-7.864, 2.724, 0.0], [1.56, 2.724, 34.751]], "species": ["O", "O", "O", "O", "O", "O", "O", "O", "O", "Co", "Co", "Co", "Co", "Co", "Co", "Co", "Co", "Co", "O", "O", "O", "O", "O", "O", "O", "O", "Al", "Al", "Al", "Al", "Al", "Al", "O", "Al", "N", "N", "N", "N", "N", "N", "Ga", "Ga", "Ga", "Ga", "Ga", "Ga", "Ga", "N", "N", "N", "N", "N", "N", "N", "Al", "Al", "Al", "Al", "Al", "Al", "Al", "N", "N", "N", "N", "N", "N", "N", "Ga", "Ga", "Ga", "Ga", "Ga", "Ga", "Ga", "N", "N", "N", "N", "N", "N", "N", "Al", "Al", "Al", "Al", "Al", "Al", "Al", "N", "N", "N", "N", "N", "N", "N", "Ga", "Ga", "Ga", "Ga", "Ga", "Ga", "Ga", "N", "N", "N", "N", "N", "N", "N", "Al", "Al", "Al", "Al", "Al", "Al", "Al", "N", "N", "N", "N", "N", "N", "N", "Ga", "Ga", "Ga", "Ga", "Ga", "Ga", "Ga", "N", "N", "N", "N", "N", "N", "N", "Al", "Al", "Al", "Al", "Al", "Al", "Al", "O", "O", "O", "O", "O", "O", "O", "O", "O", "Pd", "Pd", "Pd", "Pd", "Pd", "Pd", "Pd", "Pd", "Pd", "O", "O", "O", "O", "O", "O", "O", "O", "O", "Co", "Co", "Co", "Co", "Co", "Co", "Co", "Co", "Co", "O", "O", "O", "O", "O", "O", "O", "O", "O", "Pd", "Pd", "Pd", "Pd", "Pd", "Pd", "Pd", "Pd", "Pd"], "cartesian_positions_angstrom": [[1.039, 2.391, -14.32], [0.556, 5.146, -14.32], [-1.589, 3.346, -14.32], [-6.28, 2.356, -14.266], [-3.617, 1.547, -14.267], [-4.25, 4.258, -14.268], [3.154, 4.277, -14.256], [-2.137, 6.035, -14.256], [-1.012, 0.572, -14.255], [-0.983, 4.783, -13.387], [1.496, 3.904, -13.385], [-0.508, 2.194, -13.383], [-3.712, 5.773, -13.304], [3.717, 5.771, -13.303], [-1.57, 7.51, -13.302], [1.114, 6.631, -13.313], [-3.155, 3.088, -13.313], [-5.816, 3.889, -13.312], [2.438, 2.664, -12.264], [-0.38, 6.222, -12.265], [-2.052, 2.004, -12.263], [-4.716, 2.723, -12.253], [-2.62, 4.642, -12.244], [2.189, 5.394, -12.244], [0.436, 0.853, -12.242], [4.721, 4.537, -12.199], [-0.021, 5.579, -10.592], [-1.674, 2.639, -10.592], [1.7, 2.677, -10.592], [3.099, 5.407, -10.58], [-3.085, 5.429, -10.582], [-0.011, 0.06, -10.58], [0.002, 3.632, -10.37], [-4.716, 2.723, -10.433], [3.168, 3.626, -9.922], [-1.578, 6.376, -9.922], [-1.587, 0.891, -9.922], [1.552, 6.347, -9.889], [-3.127, 3.617, -9.89], [-6.286, 3.653, -9.889], [3.17, 3.642, -7.97], [-1.592, 6.37, -7.97], [-1.574, 0.882, -7.97], [1.584, 6.358, -7.942], [-3.153, 3.639, -7.942], [-6.292, 3.62, -7.942], [0.001, 3.63, -7.642], [1.597, 2.722, -7.291], [-1.584, 2.704, -7.292], [-0.01, 5.466, -7.292], [-3.143, 5.448, -7.283], [-0.001, 0.0, -7.283], [3.146, 5.445, -7.283], [-4.717, 2.723, -7.277], [-4.717, 2.723, -5.381], [-3.14, 5.45, -5.384], [-1.592, 2.708, -5.36], [-0.002, 5.473, -5.36], [-0.002, 0.001, -5.384], [1.598, 2.713, -5.36], [3.147, 5.443, -5.384], [-6.291, 3.628, -4.818], [3.151, 3.63, -4.814], [-3.146, 3.632, -4.818], [-1.574, 6.359, -4.815], [-1.575, 0.903, -4.815], [0.0, 3.63, -4.854], [1.576, 6.355, -4.818], [-6.291, 3.632, -2.846], [3.145, 3.632, -2.846], [-3.145, 3.632, -2.846], [-1.573, 6.356, -2.846], [-1.573, 0.908, -2.846], [0.0, 3.632, -2.846], [1.573, 6.356, -2.846], [-4.718, 2.724, -2.178], [-3.145, 5.448, -2.178], [-1.573, 2.724, -2.178], [0.0, 5.448, -2.178], [0.0, 0.0, -2.178], [1.573, 2.724, -2.178], [3.145, 5.448, -2.178], [-4.718, 2.724, -0.286], [-3.145, 5.448, -0.286], [-1.573, 2.724, -0.286], [0.0, 5.448, -0.286], [0.0, 0.0, -0.286], [1.573, 2.724, -0.286], [3.145, 5.448, -0.286], [-6.291, 3.632, 0.286], [3.145, 3.632, 0.286], [-3.145, 3.632, 0.286], [-1.573, 6.356, 0.286], [-1.573, 0.908, 0.286], [0.0, 3.632, 0.286], [1.573, 6.356, 0.286], [-6.291, 3.632, 2.252], [3.145, 3.632, 2.252], [-3.145, 3.632, 2.252], [-1.573, 6.356, 2.252], [-1.573, 0.908, 2.252], [0.0, 3.632, 2.252], [1.573, 6.356, 2.252], [-4.718, 2.724, 2.919], [-3.145, 5.448, 2.919], [-1.573, 2.724, 2.919], [0.0, 5.448, 2.919], [0.0, 0.0, 2.919], [1.573, 2.724, 2.919], [3.145, 5.448, 2.919], [-4.724, 2.72, 4.81], [-3.144, 5.448, 4.804], [-1.571, 2.712, 4.804], [0.008, 5.444, 4.81], [0.011, 0.007, 4.804], [1.563, 2.73, 4.804], [3.147, 5.456, 4.81], [-6.286, 3.647, 5.409], [3.135, 3.637, 5.366], [-3.145, 3.62, 5.366], [-1.562, 6.362, 5.366], [-1.561, 0.896, 5.41], [-0.016, 3.628, 5.409], [1.573, 6.356, 5.428], [-3.147, 3.593, 7.295], [-1.537, 6.375, 7.296], [3.112, 3.654, 7.296], [-0.058, 3.621, 7.369], [-6.272, 3.689, 7.369], [-1.534, 0.864, 7.369], [1.573, 6.357, 7.402], [-3.146, 5.448, 7.874], [-4.714, 2.76, 8.055], [3.173, 5.428, 8.056], [-0.032, 5.435, 8.056], [1.55, 2.803, 8.06], [-7.785, 2.706, 8.061], [-1.629, 2.666, 8.061], [-3.144, 5.449, 9.676], [-4.679, 2.837, 9.938], [3.225, 5.362, 9.938], [-0.115, 5.425, 9.939], [-7.507, 2.633, 9.943], [1.477, 3.08, 9.944], [-1.827, 2.464, 9.944], [-1.73, 6.16, 10.362], [3.397, 3.596, 10.361], [-3.238, 3.869, 10.364], [-0.423, 3.469, 10.387], [-6.223, 4.084, 10.388], [-1.215, 0.625, 10.389], [-3.38, 1.588, 10.402], [0.319, 7.175, 10.404], [1.493, 4.862, 10.404], [1.598, 1.9, 12.496], [-0.726, 0.392, 12.496], [-0.87, 3.159, 12.496], [3.613, 3.837, 12.514], [-1.629, 5.85, 12.514], [-3.556, 3.936, 12.515], [-3.208, 1.32, 12.531], [0.462, 7.46, 12.532], [1.175, 4.845, 12.532], [1.567, 2.113, 14.5], [-3.674, 3.935, 14.508], [-1.049, 3.025, 14.5], [-0.53, 0.304, 14.5], [-5.774, 2.117, 14.512], [-3.147, 1.212, 14.512], [3.667, 3.932, 14.508], [-1.578, 5.748, 14.508], [1.046, 4.838, 14.512], [2.093, 3.627, 15.478], [-3.15, 5.446, 15.484], [-0.53, 4.534, 15.478], [-0.005, 1.814, 15.479], [-5.25, 3.633, 15.478], [-2.623, 2.724, 15.478], [4.193, 5.446, 15.478], [-1.056, 7.263, 15.478], [1.568, 6.354, 15.478], [2.618, 5.142, 16.447], [-2.625, 6.96, 16.462], [-0.004, 6.051, 16.447], [0.522, 3.327, 16.464], [-4.722, 5.143, 16.462], [-2.1, 4.236, 16.462], [-1.577, 1.512, 16.464], [-6.819, 3.327, 16.464], [-4.197, 2.42, 16.447], [-6.838, 3.321, 18.467], [-4.19, 2.418, 18.43], [-1.574, 1.526, 18.467], [-2.648, 6.965, 18.462], [-0.012, 6.056, 18.431], [2.612, 5.132, 18.431], [-4.72, 5.119, 18.463], [-2.085, 4.247, 18.462], [0.53, 3.312, 18.468]]}, "structure_relaxed_in_r2scan": {"lattice_angstrom": [[6.291, 5.448, 0.0], [-7.864, 2.724, 0.0], [1.559, 2.722, 34.76]], "species": ["O", "O", "O", "O", "O", "O", "O", "O", "O", "Co", "Co", "Co", "Co", "Co", "Co", "Co", "Co", "Co", "O", "O", "O", "O", "O", "O", "O", "O", "Al", "Al", "Al", "Al", "Al", "Al", "O", "Al", "N", "N", "N", "N", "N", "N", "Ga", "Ga", "Ga", "Ga", "Ga", "Ga", "Ga", "N", "N", "N", "N", "N", "N", "N", "Al", "Al", "Al", "Al", "Al", "Al", "Al", "N", "N", "N", "N", "N", "N", "N", "Ga", "Ga", "Ga", "Ga", "Ga", "Ga", "Ga", "N", "N", "N", "N", "N", "N", "N", "Al", "Al", "Al", "Al", "Al", "Al", "Al", "N", "N", "N", "N", "N", "N", "N", "Ga", "Ga", "Ga", "Ga", "Ga", "Ga", "Ga", "N", "N", "N", "N", "N", "N", "N", "Al", "Al", "Al", "Al", "Al", "Al", "Al", "N", "N", "N", "N", "N", "N", "N", "Ga", "Ga", "Ga", "Ga", "Ga", "Ga", "Ga", "N", "N", "N", "N", "N", "N", "N", "Al", "Al", "Al", "Al", "Al", "Al", "Al", "O", "O", "O", "O", "O", "O", "O", "O", "O", "Pd", "Pd", "Pd", "Pd", "Pd", "Pd", "Pd", "Pd", "Pd", "O", "O", "O", "O", "O", "O", "O", "O", "O", "Co", "Co", "Co", "Co", "Co", "Co", "Co", "Co", "Co", "O", "O", "O", "O", "O", "O", "O", "O", "O", "Pd", "Pd", "Pd", "Pd", "Pd", "Pd", "Pd", "Pd", "Pd"], "cartesian_positions_angstrom": [[1.026, 2.402, -14.29], [0.55, 5.13, -14.289], [-1.573, 3.355, -14.289], [-6.287, 2.365, -14.258], [-3.624, 1.541, -14.256], [-4.241, 4.258, -14.257], [3.156, 4.26, -14.25], [-2.125, 6.046, -14.25], [-1.032, 0.579, -14.251], [-0.978, 4.785, -13.335], [1.487, 3.898, -13.335], [-0.51, 2.203, -13.336], [-3.701, 5.772, -13.293], [3.705, 5.762, -13.293], [-1.58, 7.525, -13.294], [1.103, 6.631, -13.301], [-3.151, 3.084, -13.301], [-5.816, 3.897, -13.301], [2.461, 2.656, -12.231], [-0.386, 6.248, -12.231], [-2.072, 1.986, -12.231], [-4.717, 2.722, -12.237], [-2.61, 4.636, -12.218], [2.177, 5.387, -12.217], [0.435, 0.864, -12.219], [4.718, 4.537, -12.126], [-0.015, 5.579, -10.589], [-1.679, 2.644, -10.589], [1.696, 2.672, -10.588], [3.12, 5.402, -10.597], [-3.092, 5.449, -10.598], [-0.026, 0.045, -10.597], [0.0, 3.632, -10.205], [-4.718, 2.724, -10.433], [3.163, 3.629, -9.9], [-1.578, 6.372, -9.9], [-1.583, 0.895, -9.9], [1.56, 6.351, -9.876], [-3.135, 3.623, -9.876], [-6.288, 3.645, -9.877], [3.166, 3.642, -7.97], [-1.592, 6.368, -7.97], [-1.574, 0.885, -7.97], [1.584, 6.358, -7.946], [-3.153, 3.64, -7.947], [-6.294, 3.621, -7.947], [0.0, 3.632, -7.771], [1.582, 2.728, -7.292], [-1.574, 2.714, -7.292], [-0.008, 5.454, -7.292], [-3.144, 5.448, -7.27], [-0.0, -0.0, -7.27], [3.146, 5.447, -7.27], [-4.718, 2.724, -7.265], [-4.718, 2.724, -5.381], [-3.143, 5.449, -5.385], [-1.582, 2.715, -5.376], [-0.003, 5.46, -5.376], [-0.002, 0.001, -5.385], [1.585, 2.72, -5.376], [3.146, 5.446, -5.385], [-6.291, 3.634, -4.809], [3.147, 3.63, -4.808], [-3.144, 3.631, -4.809], [-1.572, 6.358, -4.808], [-1.575, 0.907, -4.808], [0.0, 3.632, -4.827], [1.571, 6.355, -4.809], [-6.291, 3.632, -2.846], [3.145, 3.632, -2.846], [-3.145, 3.632, -2.846], [-1.573, 6.356, -2.846], [-1.573, 0.908, -2.846], [0.0, 3.632, -2.846], [1.573, 6.356, -2.846], [-4.718, 2.724, -2.178], [-3.145, 5.448, -2.178], [-1.573, 2.724, -2.178], [0.0, 5.448, -2.178], [0.0, 0.0, -2.178], [1.573, 2.724, -2.178], [3.145, 5.448, -2.178], [-4.718, 2.724, -0.286], [-3.145, 5.448, -0.286], [-1.573, 2.724, -0.286], [0.0, 5.448, -0.286], [0.0, 0.0, -0.286], [1.573, 2.724, -0.286], [3.145, 5.448, -0.286], [-6.291, 3.632, 0.286], [3.145, 3.632, 0.286], [-3.145, 3.632, 0.286], [-1.573, 6.356, 0.286], [-1.573, 0.908, 0.286], [0.0, 3.632, 0.286], [1.573, 6.356, 0.286], [-6.291, 3.632, 2.252], [3.145, 3.632, 2.252], [-3.145, 3.632, 2.252], [-1.573, 6.356, 2.252], [-1.573, 0.908, 2.252], [0.0, 3.632, 2.252], [1.573, 6.356, 2.252], [-4.718, 2.724, 2.919], [-3.145, 5.448, 2.919], [-1.573, 2.724, 2.919], [0.0, 5.448, 2.919], [0.0, 0.0, 2.919], [1.573, 2.724, 2.919], [3.145, 5.448, 2.919], [-4.725, 2.72, 4.82], [-3.145, 5.448, 4.814], [-1.572, 2.712, 4.814], [0.008, 5.444, 4.82], [0.011, 0.007, 4.814], [1.562, 2.73, 4.814], [3.146, 5.457, 4.82], [-6.285, 3.648, 5.4], [3.136, 3.638, 5.356], [-3.145, 3.621, 5.356], [-1.562, 6.362, 5.356], [-1.561, 0.896, 5.4], [-0.016, 3.628, 5.399], [1.573, 6.356, 5.421], [-3.148, 3.591, 7.301], [-1.534, 6.374, 7.301], [3.111, 3.656, 7.301], [-0.06, 3.619, 7.379], [-6.271, 3.691, 7.38], [-1.531, 0.862, 7.38], [1.573, 6.356, 7.418], [-3.145, 5.449, 7.852], [-4.714, 2.759, 8.039], [3.174, 5.428, 8.04], [-0.031, 5.432, 8.038], [1.551, 2.804, 8.042], [-7.782, 2.703, 8.04], [-1.631, 2.664, 8.04], [-3.145, 5.448, 9.671], [-4.686, 2.84, 9.951], [3.232, 5.363, 9.951], [-0.116, 5.416, 9.949], [-7.509, 2.625, 9.958], [1.481, 3.079, 9.958], [-1.834, 2.468, 9.957], [-1.732, 6.169, 10.32], [3.388, 3.587, 10.323], [-3.227, 3.864, 10.318], [-0.414, 3.476, 10.336], [-6.221, 4.069, 10.339], [-1.23, 0.627, 10.334], [-3.39, 1.59, 10.375], [0.32, 7.164, 10.368], [1.5, 4.866, 10.375], [1.598, 1.878, 12.464], [-0.731, 0.4, 12.46], [-0.869, 3.168, 12.461], [3.61, 3.823, 12.485], [-1.633, 5.865, 12.485], [-3.552, 3.937, 12.488], [-3.206, 1.328, 12.506], [0.468, 7.442, 12.505], [1.183, 4.839, 12.505], [1.564, 2.109, 14.482], [-3.679, 3.933, 14.495], [-1.055, 3.027, 14.483], [-0.534, 0.304, 14.483], [-5.776, 2.111, 14.501], [-3.153, 1.214, 14.498], [3.665, 3.93, 14.488], [-1.581, 5.748, 14.491], [1.045, 4.837, 14.496], [2.091, 3.624, 15.472], [-3.152, 5.446, 15.477], [-0.531, 4.534, 15.473], [-0.008, 1.814, 15.471], [-5.252, 3.63, 15.475], [-2.626, 2.724, 15.476], [4.19, 5.447, 15.472], [-1.059, 7.263, 15.475], [1.566, 6.352, 15.479], [2.616, 5.136, 16.453], [-2.631, 6.961, 16.459], [-0.009, 6.051, 16.455], [0.519, 3.326, 16.459], [-4.725, 5.14, 16.459], [-2.101, 4.238, 16.461], [-1.579, 1.512, 16.46], [-6.824, 3.327, 16.46], [-4.199, 2.419, 16.456], [-6.836, 3.328, 18.476], [-4.194, 2.414, 18.453], [-1.58, 1.521, 18.477], [-2.65, 6.968, 18.47], [-0.012, 6.061, 18.452], [2.604, 5.129, 18.451], [-4.723, 5.119, 18.469], [-2.089, 4.247, 18.471], [0.521, 3.315, 18.476]]}}], "notes_on_the_results": {"notes": ["at hole barriers under 0.60 eV the Fermi level is inside r²SCAN's own valence band, whose holes may hold the barrier up", "in 1 of its 3 cells the two crystals have mixed, so the interface isn't abrupt: the barrier there is that of the mixed layer found, and not of the contact's own crystal and face, and the interface energy includes the heat of that reaction, as far as this thin cell and short search let it go", "the search could add or remove atoms at the chemical potentials given, as if from a reservoir, and the interface energy includes what that gained; had the two crystals been their only source, with pure elements left over or the alloy's proportions shifted, the same cells would give −0.07 J/m², or less if those elements reacted in turn"]}, "run_times": ["structure search with the learned potential PET-MAD, 3 runs (97 to 200 atoms): 482 to 1,117 s each on 16 vCPUs (AMD EPYC, Intel Xeon).", "r²SCAN relaxation in our DFT code, 3 runs (97 to 200 atoms): 284 to 782 s each on 16 vCPUs (Intel Xeon).", "r²SCAN single point in our DFT code (97 atoms): 863 s on 16 vCPUs (Intel Xeon).", "r²SCAN single point in our DFT code, 2 runs (199 to 200 atoms): 288 to 359 s each on 16 vCPUs (AMD EPYC)."]}